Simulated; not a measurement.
{"formula": "NbIrAl2", "space_group": "P4/mmm", "property": "relaxed structure and formation energy", "method": {"name": "r²SCAN", "program": "our DFT code", "known_error": "On alloys and other crystals with few anions or none in our tests, it missed measured formation enthalpies by 0.05 eV per atom and volumes by 1.5% on average. Its competing phases and elements may have used any of our builds. Put on one zero, their energies agreed within 0.13 meV per atom in nine of ten, but about one magnetic run in fifty ended in another state."}, "notes": ["A learned potential took the relaxation's first steps, and DFT finished it. No distortion of lower symmetry was looked for, except any that an order of spins or orbitals brings, so the crystal may be unstable against one.", "The values with spin–orbit coupling rest on a further run, with no atom moved. All the others leave it out. In our tests on six compounds, our DFT code and VASP differed by 0.01 eV per atom on average in the coupling's effect on the formation energy.", "The hull is built from a list of measured and predicted phases of these elements, in the same method. Most of those were relaxed by a learned potential and then loosely by DFT, which in a few left the potential's cell as it was.", "In our tests the cohesive energies of 22 transition metals missed by 0.4 eV per atom on average, and a compound carries its elements' errors in proportion.", "The states at the Fermi level are averaged over about 0.1 eV.", "The formation energy is relative to bcc Nb, fcc Ir and fcc Al.", "Our list of phases has no other structure of this formula, so none was compared."], "structure": {"cell": {"a": 2.934, "c": 6.979}, "sites": [["Nb", "1a", 0, 0, 0], ["Ir", "1b", 0, 0, 0.5], ["Al", "2h", 0.5, 0.5, 0.2819]], "relaxed_in": "r²SCAN", "before_relaxation": {"source": "a calculated one from the Alexandria database", "space_group": "P4/mmm", "cell": {"a": 2.952, "c": 7.017}, "sites": [["Nb", "1a", 0, 0, 0], ["Ir", "1b", 0, 0, 0.5], ["Al", "2h", 0.5, 0.5, 0.2802]]}}, "values": {"formation_energy_eV_per_atom": -0.717, "energy_above_hull_meV_per_atom": 70, "cohesive_energy_eV_per_atom": 5.9, "band_gap_eV": 0.0, "states_at_fermi_level_per_eV_per_atom": 0.26, "unenhanced_sommerfeld_coefficient_mJ_per_K2_per_mol_of_atoms": 0.61, "density_g_per_cm3": 9.37, "volume_Å3_per_atom": 15.02, "magnetic_order": "none", "formation_energy_with_spin_orbit_eV_per_atom": -0.701, "band_gap_with_spin_orbit_eV": 0.0, "states_at_fermi_level_with_spin_orbit_per_eV_per_atom": 0.26, "dimensions_of_bonding": 3, "is_polar": false, "nearest_neighbours_Å": {"Ir–Al": 2.57, "Nb–Al": 2.86}, "neighbours": {"Nb": "8 Al at 2.86 Å and 4 Nb at 2.93 Å [cuboctahedron]", "Ir": "8 Al at 2.57 Å and 4 Ir at 2.93 Å [distorted cuboctahedron]", "Al": "4 Ir at 2.57 Å, 4 Nb at 2.86 Å and 4 Al at 2.93 Å"}, "shortest_distances_of_other_pairs_Å": {"Nb–Ir": 3.49}, "lowest_mixture_of_other_formulas": [{"formula": "Nb2IrAl3", "space_group": "P6_3/mmc", "share_of_atoms": 0.75, "formation_energy_eV_per_atom": -0.703, "structure_is_from": "the Materials Project"}, {"formula": "IrAl", "space_group": "Pm-3m", "share_of_atoms": 0.25, "formation_energy_eV_per_atom": -1.037, "structure_is_from": "the Materials Project"}], "energy_above_that_mixture_meV_per_atom": 70}, "notes_on_the_results": {"notes": ["No lower state came from starting with parallel spins.", "Its electrons could fill whole bands, but these overlap the next by at least 1.30 eV."]}, "run_times": {"relaxation_and_ground_state": ["The learned potential PET-MAD, first guess at the structure, which DFT may not use (4 atoms): 17 s on 4 vCPUs (AMD EPYC).", "Our DFT code, r²SCAN single point, 4 runs (4 atoms): from 7 s (144 k-points, spin-polarised) to 9 s (576 k-points, spin-polarised, light settings) on 4 vCPUs (AMD EPYC), summing to 30 s.", "Our DFT code, r²SCAN relaxation (4 atoms, 600 k-points, 5 steps): 10 s on 4 vCPUs (AMD EPYC).", "Our DFT code, r²SCAN relaxation (4 atoms, 3,468 k-points, 5 steps): 12 s on 16 vCPUs (AMD EPYC).", "Our DFT code, r²SCAN single point with band energies (4 atoms, 726 k-points, bands at 325 k-points): 9 s on 4 vCPUs (AMD EPYC).", "Our DFT code, r²SCAN single point with density of states (4 atoms, 2,250 k-points): 13 s on 4 vCPUs (AMD EPYC).", "Our DFT code, r²SCAN+SOC single point with density of states (4 atoms, 2,250 k-points): 11 s on 16 vCPUs (AMD EPYC).", "Together these used 11 vCPU-minutes."]}}